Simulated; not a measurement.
{"formula": "PtCuZn2", "space_group": "P4/mmm", "property": "relaxed structure and formation energy", "method": {"name": "r²SCAN", "program": "our DFT code", "known_error": "On alloys and other crystals with few anions or none in our tests, it missed measured formation enthalpies by 0.05 eV per atom and volumes by 1.5% on average. Its competing phases and elements may have used any of our builds. Put on one zero, their energies agreed within 0.13 meV per atom in nine of ten, but about one magnetic run in fifty ended in another state."}, "notes": ["A learned potential took the relaxation's first steps, and DFT finished it. No distortion of lower symmetry was looked for, except any that an order of spins or orbitals brings, so the crystal may be unstable against one.", "The values with spin–orbit coupling rest on a further run, with no atom moved. All the others leave it out. In our tests on six compounds, our DFT code and VASP differed by 0.01 eV per atom on average in the coupling's effect on the formation energy.", "The hull is built from a list of measured and predicted phases of these elements, in the same method. Most of those were relaxed by a learned potential and then loosely by DFT, which in a few left the potential's cell as it was.", "In our tests the cohesive energies of 22 transition metals missed by 0.4 eV per atom on average, and a compound carries its elements' errors in proportion.", "The states at the Fermi level are averaged over about 0.1 eV.", "The formation energy is relative to fcc Pt, fcc Cu and hcp Zn."], "values": {"formation_energy_eV_per_atom": -0.387, "energy_above_hull_meV_per_atom": 14, "cohesive_energy_eV_per_atom": 3.52, "band_gap_eV": 0.0, "states_at_fermi_level_per_eV_per_atom": 0.33, "unenhanced_sommerfeld_coefficient_mJ_per_K2_per_mol_of_atoms": 0.77, "density_g_per_cm3": 12.06, "volume_Å3_per_atom": 13.4, "magnetic_order": "none", "formation_energy_with_spin_orbit_eV_per_atom": -0.37, "band_gap_with_spin_orbit_eV": 0.0, "states_at_fermi_level_with_spin_orbit_per_eV_per_atom": 0.34, "dimensions_of_bonding": 3, "is_polar": false, "nearest_neighbours_Å": {"Cu–Zn": 2.65, "Pt–Zn": 2.65}, "neighbours": {"Pt": "8 Zn at 2.65 Å and 4 Cu at 2.71 Å [cuboctahedron]", "Cu": "8 Zn at 2.65 Å and 4 Pt at 2.71 Å [cuboctahedron]", "Zn": "4 Pt at 2.65 Å, 4 Cu at 2.65 Å and 4 Zn at 2.71 Å [cuboctahedron]"}, "shortest_distances_of_other_pairs_Å": {"Pt–Pt": 3.64, "Cu–Cu": 3.64}, "lowest_mixture_of_other_formulas": [{"formula": "Pt7Zn12", "space_group": "Pbam", "share_of_atoms": 0.655, "formation_energy_eV_per_atom": -0.542, "structure_is_from": "the Materials Project"}, {"formula": "Cu3Zn", "space_group": "Pm-3m", "share_of_atoms": 0.31, "formation_energy_eV_per_atom": -0.076, "structure_is_by_analogy": true}, {"formula": "PtCu2Zn", "space_group": "P4/mmm", "share_of_atoms": 0.035, "formation_energy_eV_per_atom": -0.333, "structure_is_by_analogy": true}], "energy_above_that_mixture_meV_per_atom": 3}, "structure": {"cell": {"a": 3.835, "c": 3.644}, "sites": [["Pt", "1a", 0, 0, 0], ["Cu", "1c", 0.5, 0.5, 0], ["Zn", "2e", 0, 0.5, 0.5]], "relaxed_in": "r²SCAN", "before_relaxation": {"source": "a calculated one from the Open Quantum Materials Database", "space_group": "P4/mmm", "cell": {"a": 3.865, "c": 3.693}, "sites": [["Pt", "1a", 0, 0, 0], ["Cu", "1c", 0.5, 0.5, 0], ["Zn", "2e", 0, 0.5, 0.5]]}}, "notes_on_the_results": {"notes": ["The crystal lies 14 meV per atom above another structure of this formula, one from Alexandria in space group I4/mmm. That structure has a formation energy of −0.401 eV per atom and 13.4 Å³ per atom, and is listed with 4 atoms in its primitive cell. On its own mesh of k-points, that structure's gap is zero in r²SCAN.", "No lower state came from starting with parallel spins."]}, "run_times": {"relaxation_and_ground_state": ["The learned potential PET-MAD, first guess at the structure, which DFT may not use (4 atoms): 10 s on 4 vCPUs (Intel Xeon).", "Our DFT code, r²SCAN single point, 4 runs (4 atoms): from 7 s (588 k-points, light settings) to 10 s (588 k-points, spin-polarised, light settings) on 4 vCPUs, summing to 32 s.", "Our DFT code, r²SCAN relaxation (4 atoms, 686 k-points, 4 steps): 12 s on 4 vCPUs (Intel Xeon).", "Our DFT code, r²SCAN relaxation (4 atoms, 3,744 k-points, 7 steps): 11 s on 16 vCPUs (AMD EPYC).", "Our DFT code, r²SCAN single point with band energies (4 atoms, 800 k-points, bands at 356 k-points): 12 s on 4 vCPUs (Intel Xeon).", "Our DFT code, r²SCAN single point with density of states (4 atoms, 2,662 k-points): 22 s on 4 vCPUs (Intel Xeon).", "Our DFT code, r²SCAN+SOC single point with density of states (4 atoms, 2,662 k-points): 13 s on 16 vCPUs (AMD EPYC).", "Together these used 12 vCPU-minutes."]}}